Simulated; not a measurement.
{"formula": "Mg2Al4Si5O18", "space_group": "Cccm", "property": "refractive index and optical absorption", "method": {"name": "r²SCAN by independent particles, moved to HSE06's gap, without excitons, local fields, phonons or spin–orbit coupling", "program": "dft", "known_error": "In our tests on 54 crystals with direct gaps over 1.2 eV, it missed the refractive index measured below the gap by 3% on average, while Abbe numbers were about a quarter too high, and absorption near the edge was often only half the measured."}, "notes": ["The onsets share the error of HSE06's gap. In our tests on 19 crystals other than halides to which it gave over 6 eV, HSE06 missed the measured gap, mostly an edge of absorption, by 0.65 eV on average, and was usually too narrow.", "The remaining notes are on the crystal's structure and ground state.", "The gap in r²SCAN is typically 20 to 30% too narrow, by our tests."], "caution": "The crystal's structure or ground state is in some doubt; see the notes after the results.", "values": {"refractive_index_at_long_wavelengths": 1.5, "electronic_permittivity": 2.26, "refractive_index_at_589_nm": 1.51, "refractive_index_at_589_nm_by_polarisation": {"along a": 1.51, "along b": 1.52, "along c": 1.51}, "birefringence_at_long_wavelengths": 0.011, "birefringence_at_589_nm": 0.011, "abbe_number": 81, "onset_of_direct_absorption_at_1_per_μm_eV": 7.84, "onset_above_band_gap_eV": 1.12, "onset_of_direct_absorption_at_10_per_μm_eV": 8.57, "direct_absorption_at_589_nm_per_μm": 0, "efficiency_of_an_ideal_solar_cell_0.5_μm_thick_by_direct_absorption_percent": 0.0}, "measured": ["Measured: refractive index 1.54 (cordierite, at 589 nm).", "Measured: refractive index 1.54 (cordierite, approximate mean index).", "Measured: refractive index 1.549 (cordierite, orthorhombic, at 589 nm).", "Measured: size of the birefringence 0.01 (cordierite).", "Measured: size of the birefringence 0.008 (cordierite, at 589 nm)."], "structure": {"cell": {"a": 9.721, "b": 17.09, "c": 9.37}, "sites": [["Mg", "8h", 0, 0.1624, 0.25], ["Al", "8k", 0.25, 0.25, 0.25], ["Al", "8l", 0.1916, 0.0508, 0], ["Si", "4a", 0, 0, 0.25], ["Si", "8l", 0.0781, 0.3071, 0], ["Si", "8l", 0.2381, 0.6355, 0], ["O", "8l", 0.0797, 0.6648, 0], ["O", "8l", 0.1851, 0.3774, 0], ["O", "8l", 0.2499, 0.5435, 0], ["O", "16m", 0.0836, 0.0625, 0.1511], ["O", "16m", 0.1028, 0.2524, 0.1413], ["O", "16m", 0.189, 0.1737, 0.3584]], "relaxed_in": "r²SCAN", "starting_structure": "a calculated one from the Materials Project"}, "ground_state": {"method": "r²SCAN", "program": "dft", "energy_above_hull_meV_per_atom": 0, "magnetic_order": "none"}, "notes_on_the_results": {"notes": ["Every transition is moved up by 1.10 eV, which makes the least direct gap 6.72 eV, as in HSE06. That is also its band gap.", "The transition across r²SCAN's least direct gap, at Γ, is forbidden or nearly so: its Kane energy 2|p|²/m is under 0.01 eV. The first transition at that point whose mean Kane energy is 1 eV or more lies 1.21 eV higher.", "Direct absorption that is under 1 per μm, but can still matter in a thick piece, begins at the least direct gap of 6.72 eV.", "Some polarisation reaches 1 per μm at 7.62 eV, and at 7.90 eV all of them do, a spread of 0.28 eV. By axis, it is first reached at 7.87 eV along a, 7.90 eV along b and 7.62 eV along c.", "Up to 14 eV, the mean ε₂, smoothed, has a peak of 2.7 at 11.8 eV.", "The remaining notes are on the crystal's structure and ground state.", "Learned potentials relaxed some other structures of this formula and put them higher, and DFT didn't calculate them, so one may still be lower."]}, "run_times": {"this_property": ["HSE06 single point with band energies (58 atoms, 8 k-points, bands at 2 k-points): 40 s on 32 vCPUs (AMD EPYC).", "r²SCAN single point with independent-particle optics, 2 runs (58 atoms, 3×3×3 k-mesh): 20 s (1 k-point for the optics, 116 empty bands) and 11 min (180 empty bands) on 16 vCPUs (AMD EPYC).", "Together these used 3.3 vCPU-hours."]}}